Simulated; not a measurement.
{"formula": "Cu5Sn2Te7", "space_group": "C2", "property": "orbital make-up of the electronic states", "method": {"name": "r²SCAN+rVV10, with Löwdin's projections of the states", "program": "our DFT code", "known_error": "In our tests on 61 crystals, our DFT code and VASP agreed within 0.05 eV on a centre and 1 point on a share nine times in ten, but another choice of orbitals often changes a share by 10 to 60% of itself, and typically moves a centre by 0.1 eV, or by 0.3 for an early metal's d and 0.7 for a metal's p."}, "notes": ["Our DFT code projects the states on free atoms' orbitals, made orthogonal by Löwdin's method, and our own script averages over energy, so counts and shares are approximate.", "A shell's centre is the mean energy of the middle 80% of its filled states, over all its element's atoms, and its marks are the means around their 10% and 90% points. Its count includes its share of the bonds, so a formally empty shell has one too.", "Energies are from the Fermi level, and states are counted down to −12 eV, or −17 for Sn 5s, Sn 5p, Te 5s and Te 5p. A shell may have gaps between its marks, so its centre is a mean and needn't be a level. Weight in a distant band can pull a mark far out, and the centre too.", "Densities of states are of both spins, and are converged to about 5%, except beside narrow peaks and in dips. Those at the Fermi level are averaged over about 0.1 eV, so beside a steep edge they take in its tail.", "The rest of the states lies in shells that aren't named, such as most elements' outer s, or in no orbital, as between the atoms. Most metals' empty p shells aren't projected on, so their neighbours' counts and shares take in part of that weight.", "These states are calculated without spin–orbit coupling, which would split Sn 5p and Te 5p."], "structure": {"cell": {"a": 13.514, "b": 6.038, "c": 9.554, "beta": 98.12}, "sites": [["Cu", "2a", 0, 0, 0], ["Cu", "4c", 0.1458, 0.0044, 0.4257], ["Cu", "4c", 0.2145, 0.5006, 0.1419], ["Sn", "4c", 0.0739, 0.4892, 0.7233], ["Te", "2b", 0, 0.7851, 0.5], ["Te", "4c", 0.0832, 0.2317, 0.2074], ["Te", "4c", 0.1482, 0.7694, 0.9451], ["Te", "4c", 0.2249, 0.2293, 0.6378]], "relaxed_in": "r²SCAN+rVV10", "starting_structure": "a calculated one from the Materials Project"}, "values": {"filled_shells": {"Cu 3d": {"electrons_per_atom": 9.8, "centre_eV": -2.5, "lower_mark_eV": -3.6, "upper_mark_eV": -1.3}, "Sn 5s": {"electrons_per_atom": 1.5, "centre_eV": -8.09, "lower_mark_eV": -12.4, "upper_mark_eV": -4.2}, "Sn 5p": {"electrons_per_atom": 2.2, "centre_eV": null, "lower_mark_eV": null, "upper_mark_eV": -1.4}, "Te 5s": {"electrons_per_atom": 1.8, "centre_eV": -11.68, "lower_mark_eV": -12.5, "upper_mark_eV": -7.4}, "Te 5p": {"electrons_per_atom": 4.5, "centre_eV": -3.23, "lower_mark_eV": -5.5, "upper_mark_eV": -0.7}}, "states_at_the_fermi_level_per_eV_per_atom": 0.28, "mean_states_per_eV_per_atom_in_ranges_from_the_fermi_level": {"−1.5 to 0 eV": 0.7, "−0.3 to 0 eV": 0.4, "0 to 0.3 eV": 0.2, "0 to 1.5 eV": 0.24}, "shares_at_the_fermi_level_percent": {"Te 5p": 62, "Cu 3d": 29, "Sn 5p": 3, "Te 5s": 1, "Sn 5s": 1, "the rest": 4}, "states_at_the_fermi_level_per_eV_per_atom_of_its_element": {"Cu 3d": 0.23, "Sn 5s": 0.013, "Sn 5p": 0.052, "Te 5s": 0.007, "Te 5p": 0.35}}, "ground_state": {"method": "r²SCAN+rVV10", "program": "our DFT code", "energy_above_hull_meV_per_atom": 0, "magnetic_order": "none"}, "notes_on_the_results": {"notes": ["Part of Sn 5p lies far down, among the s bands, which pull its lower mark down to −11.7 eV, and can pull its centre too, which comes out at −4.49 eV, so neither is given as a value.", "Within 1.5 eV of the Fermi level the density of states, per eV and atom and averaged over about 0.1 eV, is highest (1.00) at the lower end of that range. Within 1.5 eV of the Fermi level it is lowest (0.005) at +0.55 eV."]}, "run_times": {"this_property": ["Our DFT code, r²SCAN+rVV10 single point with density of states (14 atoms, 196 k-points, 1,008-point k-mesh for the density of states): 2.4 min on 16 vCPUs (AMD EPYC)."]}}